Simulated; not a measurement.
{"formula": "Sr3InN", "space_group": "Pm-3m", "property": "a calculation that gave no result", "of": {"calculation": "magnetocrystalline anisotropy", "settings": {"functional": "r2SCAN", "self-consistent": false}}, "method": {"name": "magnetocrystalline anisotropy, for the crystal as relaxed in r²SCAN+rVV10", "program": "dft"}, "notes": ["The remaining notes are on the crystal's structure and ground state.", "r²SCAN+rVV10 can give a metal moments that are too large, or that the real one lacks, and can choose the wrong order."], "caution": "The crystal's structure or ground state is in some doubt; see the notes after the results.", "structure": {"cell": {"a": 5.256}, "sites": [["Sr", "3c", 0, 0.5, 0.5], ["In", "1a", 0, 0, 0], ["N", "1b", 0.5, 0.5, 0.5]], "relaxed_in": "r²SCAN+rVV10", "starting_structure": "a calculated one from the Alexandria database"}, "ground_state": {"method": "r²SCAN+rVV10", "program": "dft", "energy_above_hull_meV_per_atom": 52, "magnetic_order": "antiferromagnetic"}, "notes_on_the_results": {"notes": ["The anisotropy is not settled, since the spins' response to spin–orbit coupling could not be solved.", "The remaining notes are on the crystal's structure and ground state.", "In its magnetic order, a distortion strains the crystal by up to 1.2%, which is averaged out in the structure that is given."]}, "run_times": {"this_calculation": ["r²SCAN single point with force-theorem magnetic anisotropy, stopped by an error (10 atoms, 128 k-points, spin-polarised): 29 s on 16 vCPUs (AMD EPYC)."]}}